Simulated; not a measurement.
{"formula": "LaTiO3Br", "space_group": "C2/m", "property": "electric field gradients and quadrupole couplings", "method": {"name": "r²SCAN", "program": "dft", "known_error": "In our tests on 74 crystals, 83 quadrupole couplings of various elements lay typically 10% from the measured ones, and within 25% four times in five, though small ones can be far off."}, "notes": ["The gradients are for atoms at rest. Vzz is the tensor's principal value of largest size. A coupling is the size of eQVzz/h, for the isotope's tabulated quadrupole moment Q (Stone, IAEA, INDC(NDS)-0833, 2021). A site's number counts its element's sites in the structure's order.", "The remaining notes are on the crystal's structure and ground state.", "In a wide-gap oxide of Ti, V, Nb, Ta, Mo or W, the gap in r²SCAN is typically 0 to 15% below the measured edge of absorption, by our tests."], "caution": "Some of these results are doubtful; see the notes after them.", "structure": {"cell": {"a": 9.858, "b": 4.027, "c": 11.024, "beta": 105.62}, "sites": [["La", "4i", 0.223, 0, 0.2239], ["Ti", "4i", 0.3762, 0, 0.5568], ["O", "4i", 0.1699, 0, 0.4464], ["O", "4i", 0.3455, 0, 0.7167], ["O", "4i", 0.4277, 0, 0.3899], ["Br", "4i", 0.1093, 0, 0.9002]], "relaxed_in": "r²SCAN", "starting_structure": "a calculated one, made by putting other elements into a structure from the Materials Project or the Crystallography Open Database and relaxing it with the learned potential PET-OMat"}, "values": {"sites": {"La": {"Vzz_1e21_V_per_m2": -14.7, "asymmetry": 0.1, "isotope": "139La", "quadrupole_coupling_size_MHz": 73.1, "highest_NQR_line_MHz": 15.7}, "Ti": {"Vzz_1e21_V_per_m2": 6.07, "asymmetry": 0.24, "isotope": "49Ti", "quadrupole_coupling_size_MHz": 36.3, "highest_NQR_line_MHz": 7.73}, "O1": {"Vzz_1e21_V_per_m2": 3.01, "asymmetry": 0.53, "isotope": "17O", "quadrupole_coupling_size_MHz": 1.86, "highest_NQR_line_MHz": 0.533}, "O2": {"Vzz_1e21_V_per_m2": -0.51, "asymmetry": 0.51, "isotope": "17O", "quadrupole_coupling_size_MHz": 0.316, "highest_NQR_line_MHz": 0.091}, "O3": {"Vzz_1e21_V_per_m2": 0.92, "asymmetry": 0.98, "isotope": "17O", "quadrupole_coupling_size_MHz": 0.568, "highest_NQR_line_MHz": 0.151}, "Br": {"Vzz_1e21_V_per_m2": -3.49, "asymmetry": 0.85, "Vzz_axis": "along b", "isotope": "79Br", "quadrupole_coupling_size_MHz": 26.1, "highest_NQR_line_MHz": 14.5}}}, "ground_state": {"method": "r²SCAN", "program": "dft", "energy_above_hull_meV_per_atom": 23, "magnetic_order": "none"}, "notes_on_the_results": {"notes": ["By Löwdin's projections, Br's p orbital along the axis of Vzz holds 1.84 electrons, and the two across it 1.80 each on average. These counts move charge from anions to cations, so they compare only between sites with like neighbours, and to about 0.03 electron. In our tests an imbalance of under 0.2 electron followed the gradient poorly.", "Where the asymmetry is near 1, Vzz's sign and axis say little."]}, "run_times": {"this_property": ["r²SCAN single point with electric field gradients (12 atoms, 200 k-points): 24 s on 4 vCPUs (Intel Xeon).", "r²SCAN single point (12 atoms, 200 k-points): 21 s on 4 vCPUs (Intel Xeon).", "Together these used 3.0 vCPU-minutes."]}}